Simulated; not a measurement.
{"formula": "CoNiPd", "space_group": "I4mm", "property": "plasma frequency and Fermi velocity", "method": {"name": "r²SCAN", "program": "The DFT code and BoltzTraP2 26.3.1", "known_error": "In our tests on 28 metals, its plasma frequencies missed the measured ones by 13% in the median and were mostly too high, most of all in the magnets Fe and FeSn, at 1.7 and 2.6 times the measured."}, "notes": ["BoltzTraP2 interpolated the bands from 456 irreducible k-points. The sums over the Fermi surface are at 300 K, without spin–orbit coupling. The plasma frequency is Drude's, unscreened. All electrons are taken to have one mean free path λ, which isn't calculated. Correlations that make electrons heavier are left out.", "These are the figures of the magnetic order that is given, and can change much with that order.", "The remaining notes are on the crystal's structure and ground state.", "r²SCAN puts the magnetic metals Cr, Fe and Co too low in energy beside many of their compounds, so one that has been made can seem unstable, most of all where that element is among its competing phases.", "r²SCAN can give a metal moments that are too large, or that the real one lacks, and can choose the wrong order."], "values": {"plasma_frequency_eV": 6.49, "rms_fermi_velocity_1e5_m_per_s": 5.2, "resistivity_times_mean_free_path_1e-16_ohm_m2": 7.48, "lowest_plasma_frequency_eV": 5.73, "highest_plasma_frequency_eV": 6.84, "resistivity_times_mean_free_path_along_best_axis_1e-16_ohm_m2": 6.11, "resistivity_times_mean_free_path_along_worst_axis_1e-16_ohm_m2": 13.5, "spin_polarisation_of_current_percent": 49}, "structure": {"cell": {"a": 2.607, "c": 10.763}, "sites": [["Co", "2a", 0, 0, 0], ["Ni", "2a", 0, 0, 0.3507], ["Pd", "2a", 0, 0, 0.6746]], "relaxed_in": "r²SCAN", "starting_structure": "a calculated one from the Alexandria database"}, "ground_state": {"method": "r²SCAN", "program": "dft", "energy_above_hull_meV_per_atom": 65, "magnetic_order": "ferromagnetic"}, "notes_on_the_results": {"notes": ["The plasma frequency is 6.84 eV in the ab plane and 5.73 along c, with a root mean square of 6.49.", "The resistivity times λ is 6.11 × 10⁻¹⁶ Ω m² in the ab plane and 13.5 along c, with a harmonic mean of 7.48.", "The mean plasma frequency is 5.59 eV for the majority spin and 3.29 eV for the minority spin, which add in squares. In these sums the two spins have 0.15 and 0.57 states per eV and atom, with root-mean-square velocities of 9.72 and 2.97 × 10⁵ m/s. With one relaxation time, the current's spin polarisation is 49%, in favour of the majority spin."]}, "run_times": {"this_property": ["r²SCAN single point with band energies, 2 runs (3 atoms, 6,561 k-points, spin-polarised): 53 s (bands at 180 k-points) and 1.7 min (bands at 320 k-points) on 4 vCPUs (Intel Xeon).", "r²SCAN single point with band energies (3 atoms, 6,561 k-points, bands at 456 k-points, spin-polarised): 28 s on 16 vCPUs (Intel Xeon).", "BoltzTraP2, band interpolation and Boltzmann transport, 2 runs (3 atoms, 11 bands): 27 s (180 irreducible k-points) and 27 s (456 irreducible k-points) on 4 vCPUs (Intel Xeon).", "Together these used 21 vCPU-minutes."]}}